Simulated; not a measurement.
{"formula": "C8H8Cl3N3O4S2", "space_group": "P-1", "property": "spin–orbit splittings at the band edges", "method": {"name": "r²SCAN with spin–orbit coupling", "program": "dft", "known_error": "In our tests on 11 semiconductors with no atom heavier than tellurium, r²SCAN's split-off energies were typically 5% under the measured ones (in Carrier and Wei, arXiv:cond-mat/0403409), while its gaps are usually too narrow, and its spin splittings have had only one test against measurement (Sakano et al., arXiv:1205.3005)."}, "notes": ["The bands, and so the gap, were made self-consistent with spin–orbit coupling, with no atom moved.", "The crystal has an inversion, which with time reversal keeps every level twofold, so no band's spins are split.", "Coordinates of k are in the reciprocal axes of the conventional cell.", "The remaining notes are on the crystal's structure and ground state.", "In a crystal of molecules, the gap in r²SCAN+rVV10 was typically 35 to 45% narrower than by G₀W₀ in our tests."], "values": {"r²SCAN_gap_without_the_coupling_eV": 3.53, "r²SCAN_gap_with_the_coupling_eV": 3.53, "valence_top_at": "Γ", "conduction_bottom_at": "near k = (0.25, 0.25, 0.33)", "valence_spin_splitting_meV": 0, "valence_spin_splitting_coefficient_α_eV_Å": 0, "conduction_spin_splitting_meV": 0, "conduction_spin_splitting_coefficient_α_eV_Å": 0}, "structure": {"cell": {"a": 8.277, "b": 8.798, "c": 9.506, "alpha": 91.94, "beta": 105.48, "gamma": 96.95}, "sites": [["C", "2i", 0.0072, 0.1778, 0.1221], ["C", "2i", 0.1487, 0.7559, 0.8593], ["C", "2i", 0.1766, 0.9837, 0.2446], ["C", "2i", 0.183, 0.8436, 0.3118], ["C", "2i", 0.3279, 0.056, 0.2201], ["C", "2i", 0.3319, 0.7806, 0.3505], ["C", "2i", 0.4787, 0.9961, 0.2676], ["C", "2i", 0.4837, 0.8572, 0.3323], ["H", "2i", 0.016, 0.8514, 0.9951], ["H", "2i", 0.0696, 0.0098, 0.7617], ["H", "2i", 0.0687, 0.7834, 0.3292], ["H", "2i", 0.1864, 0.327, 0.2739], ["H", "2i", 0.2571, 0.8458, 0.8881], ["H", "2i", 0.3237, 0.3294, 0.8294], ["H", "2i", 0.3995, 0.4564, 0.7212], ["H", "2i", 0.4049, 0.9409, 0.7429], ["O", "2i", 0.1967, 0.0948, 0.6375], ["O", "2i", 0.2794, 0.1879, 0.9759], ["O", "2i", 0.3015, 0.272, 0.4736], ["O", "2i", 0.4701, 0.3338, 0.1973], ["N", "2i", 0.0286, 0.0429, 0.2049], ["N", "2i", 0.1574, 0.2919, 0.1652], ["N", "2i", 0.3221, 0.359, 0.7263], ["S", "2i", 0.3219, 0.2265, 0.1318], ["S", "2i", 0.3206, 0.2153, 0.6163], ["Cl", "2i", 0.1194, 0.689, 0.6748], ["Cl", "2i", 0.1967, 0.6091, 0.9808], ["Cl", "2i", 0.3253, 0.6008, 0.4165]], "relaxed_in": "r²SCAN+rVV10", "starting_structure": "a measured one from the Crystallography Open Database"}, "ground_state": {"method": "r²SCAN+rVV10", "program": "dft", "energy_above_hull_meV_per_atom": 288, "magnetic_order": "none"}, "notes_on_the_results": {"notes": ["Without the coupling, neither edge is a threefold level that lies clear of the other bands, so no split-off energy is given."]}, "run_times": {"this_property": ["r²SCAN single point, 2 runs (56 atoms): 6 s (18 k-points) and 41 s (72 k-points) on 16 vCPUs.", "r²SCAN single point with band energies, 3 runs (56 atoms, 18 k-points): from 22 s (bands at 15 k-points) to 43 s (bands at 77 k-points) on 16 vCPUs (Intel Xeon), summing to 89 s.", "r²SCAN+SOC single point with band energies (56 atoms, 18 k-points, with a search for the band edges over many further k-points): 71 s on 16 vCPUs (Intel Xeon).", "Together these used 55 vCPU-minutes."]}}